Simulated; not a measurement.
{"formula": "Y5Co2Al2", "space_group": "Pbam", "property": "relaxed structure and formation energy", "method": {"name": "r²SCAN", "program": "dft", "known_error": "On magnetic metals in our tests, it missed measured formation enthalpies by 0.08 eV per atom and volumes by 2% on average. Its competing phases and elements may have used any of our builds. Put on one zero, their energies agreed within 0.13 meV per atom in nine of ten, but about one magnetic run in fifty ended in another state."}, "notes": ["A learned potential took the relaxation's first steps, and DFT finished it. No distortion of lower symmetry was looked for, except any that an order of spins or orbitals brings, so the crystal may be unstable against one.", "The hull is built from a list of measured and predicted phases of these elements, in the same method. Most of those were relaxed by a learned potential and then loosely by DFT, which in a few left the potential's cell as it was.", "In our tests the cohesive energies of 22 transition metals missed by 0.4 eV per atom on average, and a compound carries its elements' errors in proportion.", "The states at the Fermi level are averaged over about 0.1 eV.", "A label such as Y1 counts that element's sites, in the structure's order.", "The formation energy is relative to hcp Y (ferromagnetic in r²SCAN, unlike the real metal; the moments lower that metal by about 40 meV per Y atom), ferromagnetic fcc Co (lower in r²SCAN than its usual form) and fcc Al.", "Our list of phases has no other structure of this formula, so none was compared.", "r²SCAN puts the magnetic metals Cr, Fe and Co too low in energy beside many of their compounds, so one that has been made can seem unstable, most of all where that element is among its competing phases. In our tests, the formation energies of CoSb, Co₂P, Zr₂Co, HfCo₂, FeGe, FeSi and Cr₃Si lay about 0.1 to 0.2 eV per atom above measured ones, but those of Pt's alloys with Cr or Fe (CrPt₃, FePt, FePt₃ and Fe₃Pt) lay about as far below.", "r²SCAN can give a metal moments that are too large, or that the real one lacks, and can choose the wrong order."], "structure": {"cell": {"a": 7.058, "b": 13.942, "c": 4.207}, "sites": [["Y", "2a", 0, 0, 0], ["Y", "4g", 0.063, 0.2457, 0], ["Y", "4h", 0.153, 0.5884, 0.5], ["Co", "4g", 0.119, 0.4438, 0], ["Al", "4h", 0.2051, 0.8662, 0.5]], "relaxed_in": "r²SCAN", "before_relaxation": {"source": "a guess, made by putting other elements into another crystal's structure, and relaxing or resizing it with learned potentials", "space_group": "Pbam", "cell": {"a": 7.112, "b": 14.155, "c": 4.076}, "sites": [["Y", "2a", 0, 0, 0], ["Y", "4g", 0.05, 0.2443, 0], ["Y", "4h", 0.1528, 0.5879, 0.5], ["Co", "4g", 0.1187, 0.4408, 0], ["Al", "4h", 0.2142, 0.8684, 0.5]]}}, "values": {"formation_energy_eV_per_atom": -0.279, "energy_above_hull_meV_per_atom": 4, "cohesive_energy_eV_per_atom": 4.42, "band_gap_eV": 0.0, "states_at_fermi_level_per_eV_per_atom": 0.54, "unenhanced_sommerfeld_coefficient_mJ_per_K2_per_mol_of_atoms": 1.27, "density_g_per_cm3": 4.95, "volume_Å3_per_atom": 23.0, "magnetic_order": "antiferromagnetic", "kind_of_order_is_decided_in_this_method": true, "net_moment_μB_per_formula_unit": 0.0, "dimensions_of_bonding": 3, "is_polar": false, "nearest_neighbours_Å": {"Co–Co": 2.3, "Co–Al": 2.67, "Y–Co": 2.79}, "neighbours": {"Y1": "2 Co at 2.80 Å (180° apart), 4 Al at 3.16 Å and 6 Y (2 at 3.45 and 4 at 3.46 Å) [distorted cuboctahedron]", "Y2": "1 Co at 2.79 Å, 4 Al (2 at 3.15 and 2 at 3.23 Å) and 7 Y at 3.45 to 3.64 Å", "Y3": "4 Co (2 at 2.88 and 2 at 2.92 Å), 2 Al at 3.22 and 3.25 Å and 7 Y at 3.28 to 3.64 Å", "Co": "1 Co at 2.30 Å, 2 Al at 2.67 Å and 6 Y at 2.79 to 2.92 Å", "Al": "2 Co at 2.67 Å (104° apart) and 8 Y at 3.15 to 3.25 Å"}, "lowest_mixture_of_other_formulas": [{"formula": "Y8CoAl3", "space_group": "P6_3mc", "share_of_atoms": 0.69, "formation_energy_eV_per_atom": -0.295, "structure_is_by_analogy": true}, {"formula": "Y3Co8", "space_group": "Im-3m", "share_of_atoms": 0.168, "formation_energy_eV_per_atom": -0.14, "structure_is_by_analogy": true}, {"formula": "Y7Co6Al7", "space_group": "P4/mbm", "share_of_atoms": 0.142, "formation_energy_eV_per_atom": -0.397, "structure_is_by_analogy": true}], "energy_above_that_mixture_meV_per_atom": 4}, "notes_on_the_results": {"notes": ["The relaxed crystal is itself among the listed phases, one built by analogy with a form of Gd₅Co₂Al₂."]}, "run_times": {"relaxation_and_ground_state": ["The learned potential PET-OMat, first guess at the structure, which DFT may not use (18 atoms): 9 s on 4 vCPUs (AMD EPYC).", "r²SCAN single point, 2 runs (18 atoms): 24 s (80 k-points, light settings) and 33 s (24 k-points, spin-polarised) on 4 vCPUs (AMD EPYC).", "r²SCAN single point, 13 runs (spin-polarised): from 13 s (36 atoms, 40 k-points, light settings) to 2.0 min (36 atoms, 112 k-points) on 16 vCPUs (AMD EPYC), summing to 7.7 min.", "r²SCAN relaxation, 2 runs (spin-polarised): 47 s (18 atoms, 96 k-points, 6 steps) and 3.1 min (36 atoms, 112 k-points, 5 steps) on 16 vCPUs (AMD EPYC).", "r²SCAN single point, 6 runs (spin-polarised, light settings): from 56 s (18 atoms, 80 k-points) to 3.2 min (36 atoms, 48 k-points) on 16 vCPUs (AMD EPYC), summing to 12 min.", "r²SCAN single point with band energies (36 atoms, 112 k-points, bands at 111 k-points, spin-polarised): 3.4 min on 16 vCPUs (AMD EPYC).", "Together these used 7.3 vCPU-hours."]}}